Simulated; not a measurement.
{"formula": "YNi2", "space_group": "Fd-3m", "property": "relaxed structure and formation energy", "method": {"name": "r²SCAN", "program": "dft", "known_error": "On alloys and other crystals with few anions or none in our tests, it missed measured formation enthalpies by 0.05 eV per atom and volumes by 1.5% on average."}, "notes": ["A learned potential took the relaxation's first steps, and DFT finished it. No distortion of lower symmetry was looked for, except any that an order of spins or orbitals brings, so the crystal may be unstable against one.", "The hull is built from a list of measured and predicted phases of these elements, in the same method. Most of those were relaxed by a learned potential and then loosely by DFT, which in a few left the potential's cell as it was.", "In our tests the cohesive energies of 22 transition metals missed by 0.4 eV per atom on average, and a compound carries its elements' errors in proportion.", "The states at the Fermi level are averaged over about 0.1 eV.", "Our list of phases has no other structure of this formula, so none was compared."], "values": {"formation_energy_eV_per_atom": -0.366, "energy_above_hull_meV_per_atom": 5, "cohesive_energy_eV_per_atom": 4.84, "band_gap_eV": 0.0, "states_at_fermi_level_per_eV_per_atom": 0.39, "unenhanced_sommerfeld_coefficient_mJ_per_K2_per_mol_of_atoms": 0.92, "density_g_per_cm3": 7.59, "volume_Å3_per_atom": 15.05, "magnetic_order": "none", "dimensions_of_bonding": 3, "is_polar": false, "nearest_neighbours_Å": {"Ni–Ni": 2.52, "Y–Ni": 2.95}, "neighbours": {"Y": "12 Ni at 2.95 Å and 4 Y at 3.08 Å", "Ni": "6 Ni at 2.52 Å and 6 Y at 2.95 Å [icosahedron]"}, "lowest_mixture_of_other_formulas": [{"formula": "Y15Ni32", "space_group": "F-43m", "share_of_atoms": 0.922, "formation_energy_eV_per_atom": -0.371, "structure_is_from": "the Materials Project"}, {"formula": "YNi", "space_group": "Pnma", "share_of_atoms": 0.078, "formation_energy_eV_per_atom": -0.374, "structure_is_from": "the Materials Project"}], "energy_above_that_mixture_meV_per_atom": 5}, "measured": ["Measured: volume 15.04 Å³/atom (diffraction).", "Measured: volume 15.36 Å³/atom (diffraction).", "Measured: volume 15.43 Å³/atom (diffraction)."], "structure": {"origin_choice": 2, "cell": {"a": 7.122}, "sites": [["Y", "8a", 0.125, 0.125, 0.125], ["Ni", "16d", 0.5, 0.5, 0.5]], "relaxed_in": "r²SCAN", "before_relaxation": {"source": "a calculated one from the Materials Project", "space_group": "Fd-3m", "origin_choice": 2, "cell": {"a": 7.121}, "sites": [["Y", "8a", 0.125, 0.125, 0.125], ["Ni", "16d", 0.5, 0.5, 0.5]]}}, "notes_on_the_results": {"notes": ["The formation energy is relative to hcp Y (ferromagnetic in r²SCAN, unlike the real metal; the moments lower it by about 40 meV per atom) and ferromagnetic fcc Ni.", "The relaxed crystal is itself among the listed phases, one from the Materials Project, and the Materials Project or the COD lists a sample in its space group.", "No lower state came from starting with parallel spins."]}, "run_times": {"relaxation_and_ground_state": ["r²SCAN single point, 5 runs (6 atoms): from 3 s (1,024 k-points) to 37 s (7×7×7 k-mesh, spin-polarised, light settings) on 4 vCPUs, summing to 60 s.", "r²SCAN relaxation, 2 runs (6 atoms, 432 k-points, spin-polarised, 3 steps): 41 to 42 s each on 4 vCPUs (Intel Xeon Platinum 8259CL).", "r²SCAN single point with band energies (6 atoms, 8×8×8 k-mesh, bands at 96 k-points): 7 s on 4 vCPUs (AMD EPYC).", "Together these used 10 vCPU-minutes."]}}